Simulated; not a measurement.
{"formula": "VCrAl", "space_group": "I4mm", "property": "band gap", "method": {"name": "HSE06, without phonons or spin–orbit coupling", "program": "dft", "known_error": "In our tests on 44 magnetic insulators of 3d metals, HSE06 missed the measured gap, mostly an edge of absorption, by 0.7 eV on average, and was usually too wide."}, "notes": ["The least direct gap is taken within one spin.", "HSE06's band edges were sought on its k-mesh, at points where the ground state's bands lie at or near their edges, and where its own levels pointed to a narrower gap. So a place that symmetry doesn't fix is usually taken from those bands, and is only rough.", "HSE06 can open a false gap in a magnetic chalcogenide, pnictide or intermetallic compound of V, Cr, Fe, Co or Ni that is really a metal, or make a real gap far too wide: in one of our tests three times the measured one.", "Coordinates of k are in the reciprocal axes of the conventional cell.", "The remaining notes are on the crystal's structure and ground state.", "r²SCAN puts the magnetic metals Cr, Fe and Co too low in energy beside many of their compounds, so one that has been made can seem unstable, most of all where that element is among its competing phases.", "r²SCAN can choose the wrong magnetic order, or give one to a crystal that really has none."], "caution": "The crystal's structure or ground state is in some doubt; see the notes after the results.", "structure": {"cell": {"a": 3.125, "c": 8.598}, "sites": [["V", "2a", 0, 0, 0], ["Cr", "2a", 0, 0, 0.358], ["Al", "2a", 0, 0, 0.6826]], "relaxed_in": "r²SCAN", "starting_structure": "a calculated one from the Open Quantum Materials Database"}, "values": {"band_gap_eV": 0.86, "gap_type": "between opposite spins", "valence_top_at": "near k = (0.47, 0.46, 0.49)", "conduction_bottom_at": "near k = (0.4, 0.36, 1)", "least_direct_gap_eV": 1.12, "least_direct_gap_at": "near k = (0.41, 0.41, 0)"}, "ground_state": {"method": "r²SCAN", "program": "dft", "energy_above_hull_meV_per_atom": 24, "band_gap_eV": 0.29, "magnetic_order": "ferrimagnetic"}, "notes_on_the_results": {"notes": ["The valence top is in the spin of the positive moments, and the conduction bottom in the other.", "The remaining notes are on the crystal's structure and ground state.", "Calculated moments can open a gap as narrow as this crystal's in one that is really a metal, as r²SCAN's do in TaSe₂, though a real gap may also be wider."]}, "run_times": {"this_property": ["HSE06 single point with band energies (3 atoms, 147 k-points, bands at 9 k-points, spin-polarised): 11 s on 16 vCPUs (AMD EPYC).", "HSE06 single point (3 atoms, 147 k-points, spin-polarised): 8 s on 16 vCPUs (AMD EPYC).", "Together these used 5.1 vCPU-minutes."]}}